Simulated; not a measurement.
{"formula": "Tm6RuO12", "space_group": "R-3", "property": "relaxed structure and formation energy", "method": {"name": "r²SCAN", "program": "our DFT code", "known_error": "On compounds of trivalent lanthanides with 4f in the core in our tests, it missed measured volumes by 1.5% and five formation enthalpies by 0.1 eV per atom on average. Its competing phases and elements may have used any of our builds. Put on one zero, their energies agreed within 0.13 meV per atom in nine of ten, but about one magnetic run in fifty ended in another state."}, "notes": ["A learned potential took the relaxation's first steps, and DFT finished it. No distortion of lower symmetry was looked for, except any that an order of spins or orbitals brings, so the crystal may be unstable against one.", "The hull is built from a list of measured and predicted phases of these elements, in the same method. Most of those were relaxed by a learned potential and then loosely by DFT, which in a few left the potential's cell as it was.", "The states at the Fermi level are averaged over about 0.1 eV.", "A label such as O1 counts that element's sites, in the structure's order.", "The formation energy is relative to hcp Tm (taken without spin, though weak 5d moments would lower that metal by about 25 meV per atom in r²SCAN with 4f frozen), hcp Ru and O₂ molecules.", "Our list of phases has no other structure of this formula, so none was compared.", "Tm is calculated as trivalent, with its 4f electrons held in the core, so their moment and levels are left out. Its PAW file is pslibrary's, regenerated with an added f projector that was set by agreement with VASP.", "Holding 4f in the core leaves false steps in formation energy from one lanthanide to the next. In our tests against measurement, and relative to La₂O₃, the sesquioxides in plain r²SCAN are bound too weakly by 0.4 eV for each Pr, 0.25 for Nd and 0.1 for Sm, and too strongly by up to 0.1 for Tb to Er and 0.2 for Tm. Gd's and Lu's, with 4f in the valence, are 0.15 and 0.2 too weak on that scale. The steps are smaller in alloys. The energy above the hull mostly cancels these steps. A frozen 4f shell overstates the lanthanides' contraction.", "Without a U, r²SCAN can turn an insulating oxide or halide with moments into a metal.", "The calculation leaves out spin–orbit coupling, which is strong on Ru, and can change or remove the moments, and with them the order and any gap.", "r²SCAN can give a metal moments that are too large, or that the real one lacks, and can choose the wrong order."], "caution": "Some of these results are doubtful; see the notes after them.", "values": {"formation_energy_eV_per_atom": -3.385, "energy_above_hull_meV_per_atom": 5, "band_gap_eV": 0.0, "states_at_fermi_level_per_eV_per_atom": 0.17, "unenhanced_sommerfeld_coefficient_mJ_per_K2_per_mol_of_atoms": 0.4, "density_g_per_cm3": 8.98, "volume_Å3_per_atom": 12.72, "magnetic_order_without_4f_moments": "ferromagnetic", "kind_of_order_is_decided_in_this_method": false, "net_moment_without_4f_moments_μB_per_formula_unit": 2.0, "dimensions_of_bonding": 3, "is_polar": false, "nearest_neighbours_Å": {"Ru–O": 1.93, "Tm–O": 2.15}, "neighbours": {"Tm": "7 O at 2.15 to 2.61 Å", "Ru": "6 O at 1.93 Å [RuO₆ octahedron, angles 86 to 94°]", "O1": "4 Tm at 2.15 to 2.24 Å", "O2": "1 Ru at 1.93 Å and 3 Tm (1 at 2.32, 1 at 2.35 and 1 at 2.61 Å)"}, "shortest_distances_of_other_pairs_Å": {"Tm–Tm": 3.47, "Tm–Ru": 3.52}, "lowest_mixture_of_other_formulas": [{"formula": "Tm3RuO7", "space_group": "Cmcm", "share_of_atoms": 0.579, "formation_energy_eV_per_atom": -3.117, "structure_is_by_analogy": true}, {"formula": "Tm2O3", "space_group": "Ia-3", "share_of_atoms": 0.395, "formation_energy_eV_per_atom": -4.015, "structure_is_from": "the Materials Project"}, {"formula": "O2", "space_group": "C2/m", "share_of_atoms": 0.026, "formation_energy_eV_per_atom": -0.028, "structure_is_from": "the Materials Project"}], "energy_above_that_mixture_meV_per_atom": 5}, "structure": {"cell": {"a": 9.573, "c": 9.137}, "sites": [["Tm", "18f", 0.042, 0.2551, 0.6435], ["Ru", "3a", 0, 0, 0], ["O", "18f", 0.0323, 0.2226, 0.3999], ["O", "18f", 0.039, 0.1872, 0.8873]], "relaxed_in": "r²SCAN", "before_relaxation": {"source": "a calculated one from the Alexandria database", "space_group": "R-3", "cell": {"a": 9.668, "c": 9.226}, "sites": [["Tm", "18f", 0.0414, 0.2546, 0.6433], ["Ru", "3a", 0, 0, 0], ["O", "18f", 0.032, 0.2222, 0.3997], ["O", "18f", 0.0374, 0.1878, 0.8868]]}}, "notes_on_the_results": {"notes": ["Through its 7 O, Tm shares edges with 8 Tm and 1 Ru, and corners with 2 Tm and 1 Ru. Through its 6 O, Ru shares edges with 6 Tm, and corners with 6 Tm.", "The relaxed crystal is itself among the listed phases, one from Alexandria.", "The magnetic order is undecided, since the lowest states are too close to rank with confidence.", "A distortion to a lower symmetry strains the crystal by up to 0.7% and shifts atoms by up to 0.04 Å, which is averaged out in the structure that is given. Before that averaging, Ru has 6 O (2 at 1.91, 2 at 1.92 and 2 at 1.97 Å).", "Any gap is under 0.05 eV. Its Fermi level lies about 0.2 eV below a gap of about 0.5 eV, with 1 hole between them for every 19 atoms."]}, "run_times": {"relaxation_and_ground_state": ["The learned potential PET-OMat, first guess at the structure, which DFT may not use (19 atoms): 9 s on 4 vCPUs (Intel Xeon).", "Our DFT code, r²SCAN single point, 3 runs (19 atoms): from 19 s (100 k-points, light settings) to 34 s (54 k-points, spin-polarised) on 4 vCPUs (Intel Xeon), summing to 76 s.", "Our DFT code, r²SCAN single point, 20 runs (spin-polarised): from 8 s (19 atoms, 112 k-points, light settings) to 4.6 min (38 atoms, 216 k-points) on 16 vCPUs (Intel Xeon), summing to 21 min.", "Our DFT code, r²SCAN relaxation, 5 runs (spin-polarised): from 29 s (19 atoms, 160 k-points, 5 steps) to 5.5 min (38 atoms, 80 k-points, 10 steps) on 16 vCPUs (Intel Xeon), summing to 13 min.", "Our DFT code, r²SCAN single point with band energies, 3 runs (19 atoms, 420 k-points, spin-polarised): from 66 s (bands at 15 k-points) to 3.2 min (bands at 541 k-points) on 16 vCPUs (Intel Xeon), summing to 6.2 min.", "Together these used 11 vCPU-hours."]}}